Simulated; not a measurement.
{"formula": "Ca12Al14O33", "space_group": "I-4", "property": "spin–orbit splittings at the band edges", "method": {"name": "r²SCAN with spin–orbit coupling", "program": "dft", "known_error": "In our tests on 11 semiconductors with no atom heavier than tellurium, r²SCAN's split-off energies were typically 5% under the measured ones (in Carrier and Wei, arXiv:cond-mat/0403409), while its gaps are usually too narrow, and its spin splittings have had only one test against measurement (Sakano et al., arXiv:1205.3005)."}, "notes": ["The bands, and so the gap, were made self-consistent with spin–orbit coupling, with no atom moved.", "The remaining notes are on the crystal's structure and ground state.", "The gap in r²SCAN is typically 20 to 30% too narrow, by our tests."], "values": {"r²SCAN_gap_without_the_coupling_eV": 2.26, "r²SCAN_gap_with_the_coupling_eV": 2.25, "valence_top_at": "Γ", "conduction_bottom_at": "Γ", "valence_spin_splitting_meV": 0, "valence_spin_splitting_coefficient_α_eV_Å": "under 0.05", "conduction_spin_splitting_meV": 0, "conduction_spin_splitting_coefficient_α_eV_Å": "under 0.05"}, "measured": ["Measured on Ca12Al14O33 (I-43d): band gap 7.0 eV (stoichiometric insulating C12A7, approximate).", "Measured on Ca12Al14O33 (C12A7, I-43d): band gap 7.0 eV."], "structure": {"cell": {"a": 12.002, "c": 11.903}, "sites": [["Ca", "4e", 0, 0, 0.3213], ["Ca", "4f", 0, 0.5, 0.5144], ["Ca", "8g", 0.1113, 0.2468, 0.1227], ["Ca", "8g", 0.1353, 0.7543, 0.6232], ["Al", "2a", 0, 0, 0], ["Al", "2c", 0, 0.5, 0.25], ["Al", "8g", 0.0165, 0.7691, 0.8566], ["Al", "8g", 0.0182, 0.7304, 0.3925], ["Al", "8g", 0.1259, 0.2504, 0.6256], ["O", "2b", 0, 0, 0.5], ["O", "8g", 0.0353, 0.192, 0.7232], ["O", "8g", 0.0373, 0.308, 0.5249], ["O", "8g", 0.058, 0.5972, 0.3411], ["O", "8g", 0.0593, 0.8932, 0.9207], ["O", "8g", 0.0675, 0.3181, 0.9364], ["O", "8g", 0.0691, 0.1938, 0.3068], ["O", "8g", 0.1473, 0.7114, 0.816], ["O", "8g", 0.1534, 0.7797, 0.4273]], "relaxed_in": "r²SCAN", "starting_structure": "a calculated one from the Materials Project"}, "ground_state": {"method": "r²SCAN", "program": "dft", "energy_above_hull_meV_per_atom": 17, "magnetic_order": "none"}, "notes_on_the_results": {"notes": ["Without the coupling, neither edge is a threefold level that lies clear of the other bands, so no split-off energy is given.", "Spins at the valence edge: the band's two branches lie within 1 meV of each other. Near Γ they have no splitting that is linear in k, or one with a coefficient under 0.05 eV Å.", "Spins at the conduction edge: the band's two branches lie within 1 meV of each other. Near Γ they have no splitting that is linear in k, or one with a coefficient under 0.05 eV Å.", "The remaining notes are on the crystal's structure and ground state.", "The crystal's relaxation began in space group P1 with 59 atoms in the primitive cell, and ended within 0.03 Å of the higher symmetry of space group I-4."]}, "run_times": {"this_property": ["r²SCAN+SOC single point with band energies (59 atoms, 18 k-points, with a search for the band edges over many further k-points): 9.9 min on 16 vCPUs (AMD EPYC)."]}}